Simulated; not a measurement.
{"material": "amorphous Hf₀.₅Y₀.₅O₁.₅N₀.₁₇ on 4H-SiC", "family": "amorphous insulators on GaN and silicon carbide", "design": {"channel": "4H-SiC", "host": "Y", "guest": "Hf", "share": 0.5, "nitrogen": 0.1}, "what": "one periodic stack of amorphous Hf₀.₅Y₀.₅O₁.₅N₀.₁₇ and 4H-SiC(0001), with two interfaces", "formula": "Hf17Y17C120H24N7O61Si120", "method": "Quenched from the melt with the learned potential PET-MAD, and partly relaxed in r²SCAN with the channel's inner planes held. The barriers use this stack's line-up, HSE06 edges for the channel, and dielectric-dependent PBE0 edges for the vibrating glass. The channel is two mirrored halves, whose backs are capped with hydrogen and face each other across a gap.", "check_against_measurements": {"summary": "Barriers for holes were compared with 18 photoemission values from three groups, mostly of simple oxides on GaN. A change of insulator within one group's values was 0.63 eV off, against 1.03 eV for predicting no change, but among the metal oxides alone it was hardly better than predicting no change. Barriers for electrons failed the same check (1.6 eV off, no better than no change), and oxynitrides, the interface's own dipole and the other properties are unchecked.", "properties": {"barrier for holes": {"bar": "missed, with an error in a change of 0.63 eV, where 0.5 was allowed and predicting no change gives 1.03", "least_change_taken_as_resolved": "0.65 eV"}}, "failed": {"barrier for electrons": "an error in a change of 1.63 eV, against a bar of 0.50 and 1.60 for predicting no change"}}, "known_limit": "Against 12 measured cases on GaN and SiC, ten of this method's conduction edges were within about 0.8 eV, as often high as low. MgO's was about 3 eV too low, and that of an oxide of Al and Ti 1.5 eV too high. So a change in the barrier for electrons between insulators was no better than predicting none.", "caveats": ["By our own rule, a cell is partly crystallised if its cations' strongest Bragg peak is over half a perfect crystal's. Glassy ones have 0.15 to 0.4 of it, and some lie between.", "The hybrid's gaps of these glasses can miss those of real films by about 2 eV either way. Silica's is 9.9 eV against a measured 8.9 (Afanas'ev and Stesmans, 2000), and MgO's barriers on GaN are 2.3 eV for holes and 0.1 for electrons, against a measured 1.2 and 2.8 (Supardan and colleagues, 2019)."], "against_photoemission": "This very pair wasn't compared. In the check's Al₂Hf₂O₇ on 4H-SiC, the insulator's conduction edge over the channel's valence edge is 0.24 eV below one group's measured value, and the barrier for holes is 1.01 eV above one group's measured value. In the check's HfO₂ on 4H-SiC, the insulator's conduction edge over the channel's valence edge is 0.23 eV above one group's measured value, and the barrier for holes is 0.57 eV above one group's measured value. Nitrogen moves the valence edge, and this design may miss by another amount.", "quench_ps": 13.8, "partly_crystallised": false, "strongest_bragg_peak_of_the_cations": 0.357, "barriers_ev": {"electrons": 0.248, "holes": 1.595}, "r2scan_gap_at_one_k_point_ev": 2.867, "largest_force_left_ev_angstrom": 0.115, "structure_from_learned_potential": {"lattice_angstrom": [[9.228, 5.328, 0.0], [-9.228, 5.328, 0.0], [0.0, 0.0, 44.098]], "sites_fractional": [["Si", 0.0037, 0.5098, 0.6209], ["Si", 0.1675, 0.8415, 0.6229], ["Si", 0.0029, 0.0083, 0.6199], ["Si", 0.1656, 0.3378, 0.6218], ["Si", 0.3354, 0.6713, 0.6219], ["Si", 0.3367, 0.1722, 0.6217], ["Si", 0.5044, 0.5017, 0.622], ["Si", 0.6671, 0.8344, 0.6208], ["Si", 0.5046, 0.004, 0.6233], ["Si", 0.6729, 0.3347, 0.6213], ["Si", 0.8369, 0.6737, 0.6228], ["Si", 0.8333, 0.1662, 0.6194], ["C", 0.1709, 0.6743, 0.6076], ["C", 0.3371, 0.0042, 0.6086], ["C", 0.1706, 0.174, 0.6069], ["C", 0.3361, 0.5037, 0.6086], ["C", 0.5009, 0.8365, 0.6077], ["C", 0.5047, 0.3366, 0.6075], ["C", 0.6687, 0.6687, 0.6076], ["C", 0.833, 0.0003, 0.606], ["C", 0.6672, 0.167, 0.6067], ["C", 0.836, 0.5063, 0.6075], ["C", 0.0015, 0.8383, 0.6073], ["C", 1.0, 0.3383, 0.6073], ["Si", 0.1676, 0.6684, 0.5645], ["Si", 0.3341, 0.0005, 0.565], ["Si", 0.1676, 0.1681, 0.5643], ["Si", 0.3339, 0.5006, 0.5648], ["Si", 0.4998, 0.834, 0.5646], ["Si", 0.5008, 0.3339, 0.5646], ["Si", 0.6672, 0.6668, 0.5646], ["Si", 0.833, 0.9995, 0.5637], ["Si", 0.666, 0.1663, 0.5642], ["Si", 0.8337, 0.5013, 0.5645], ["Si", 0.0001, 0.8337, 0.5645], ["Si", 1.0, 0.3343, 0.5643], ["C", 0.1667, 0.5, 0.5502], ["C", 0.3333, 0.8333, 0.5502], ["C", 0.1667, 1.0, 0.5502], ["C", 0.3333, 0.3333, 0.5502], ["C", 0.5, 0.6667, 0.5502], ["C", 0.5, 0.1667, 0.5502], ["C", 0.6667, 0.5, 0.5502], ["C", 0.8333, 0.8333, 0.5502], ["C", 0.6667, 1.0, 0.5502], ["C", 0.8333, 0.3333, 0.5502], ["C", 0.0, 0.6667, 0.5502], ["C", 0.0, 0.1667, 0.5502], ["Si", 0.1667, 0.5, 0.5073], ["Si", 0.3333, 0.8333, 0.5073], ["Si", 0.1667, 1.0, 0.5073], ["Si", 0.3333, 0.3333, 0.5073], ["Si", 0.5, 0.6667, 0.5073], ["Si", 0.5, 0.1667, 0.5073], ["Si", 0.6667, 0.5, 0.5073], ["Si", 0.8333, 0.8333, 0.5073], ["Si", 0.6667, 1.0, 0.5073], ["Si", 0.8333, 0.3333, 0.5073], ["Si", 0.0, 0.6667, 0.5073], ["Si", 0.0, 0.1667, 0.5073], ["C", 0.1667, 0.6667, 0.4929], ["C", 0.3333, 0.0, 0.4929], ["C", 0.1667, 0.1667, 0.4929], ["C", 0.3333, 0.5, 0.4929], ["C", 0.5, 0.8333, 0.4929], ["C", 0.5, 0.3333, 0.4929], ["C", 0.6667, 0.6667, 0.4929], ["C", 0.8333, 0.0, 0.4929], ["C", 0.6667, 0.1667, 0.4929], ["C", 0.8333, 0.5, 0.4929], ["C", 0.0, 0.8333, 0.4929], ["C", 0.0, 0.3333, 0.4929], ["Si", 0.1667, 0.6667, 0.4501], ["Si", 0.3333, 0.0, 0.4501], ["Si", 0.1667, 0.1667, 0.4501], ["Si", 0.3333, 0.5, 0.4501], ["Si", 0.5, 0.8333, 0.4501], ["Si", 0.5, 0.3333, 0.4501], ["Si", 0.6667, 0.6667, 0.4501], ["Si", 0.8333, 0.0, 0.4501], ["Si", 0.6667, 0.1667, 0.4501], ["Si", 0.8333, 0.5, 0.4501], ["Si", 0.0, 0.8333, 0.4501], ["Si", 0.0, 0.3333, 0.4501], ["C", 1.0, 0.5, 0.436], ["C", 0.1667, 0.8333, 0.436], ["C", 0.0, 0.0, 0.436], ["C", 0.1667, 0.3333, 0.436], ["C", 0.3333, 0.6667, 0.436], ["C", 0.3333, 0.1667, 0.436], ["C", 0.5, 0.5, 0.436], ["C", 0.6667, 0.8333, 0.436], ["C", 0.5, 1.0, 0.436], ["C", 0.6667, 0.3333, 0.436], ["C", 0.8333, 0.6667, 0.436], ["C", 0.8333, 0.1667, 0.436], ["Si", 1.0, 0.5, 0.3931], ["Si", 0.1667, 0.8333, 0.3931], ["Si", 0.0, 0.0, 0.3931], ["Si", 0.1667, 0.3333, 0.3931], ["Si", 0.3333, 0.6667, 0.3931], ["Si", 0.3333, 0.1667, 0.3931], ["Si", 0.5, 0.5, 0.3931], ["Si", 0.6667, 0.8333, 0.3931], ["Si", 0.5, 1.0, 0.3931], ["Si", 0.6667, 0.3333, 0.3931], ["Si", 0.8333, 0.6667, 0.3931], ["Si", 0.8333, 0.1667, 0.3931], ["C", 0.1667, 0.6667, 0.3788], ["C", 0.3333, 0.0, 0.3788], ["C", 0.1667, 0.1667, 0.3788], ["C", 0.3333, 0.5, 0.3788], ["C", 0.5, 0.8333, 0.3788], ["C", 0.5, 0.3333, 0.3788], ["C", 0.6667, 0.6667, 0.3788], ["C", 0.8333, 0.0, 0.3788], ["C", 0.6667, 0.1667, 0.3788], ["C", 0.8333, 0.5, 0.3788], ["C", 0.0, 0.8333, 0.3788], ["C", 0.0, 0.3333, 0.3788], ["H", 0.1667, 0.6667, 0.3545], ["H", 0.3333, 0.0, 0.3545], ["H", 0.1667, 0.1667, 0.3545], ["H", 0.3333, 0.5, 0.3545], ["H", 0.5, 0.8333, 0.3545], ["H", 0.5, 0.3333, 0.3545], ["H", 0.6667, 0.6667, 0.3545], ["H", 0.8333, 0.0, 0.3545], ["H", 0.6667, 0.1667, 0.3545], ["H", 0.8333, 0.5, 0.3545], ["H", 0.0, 0.8333, 0.3545], ["H", 0.0, 0.3333, 0.3545], ["Si", 0.9977, 0.5005, 0.0008], ["Si", 0.1669, 0.8375, 0.9991], ["Si", 0.9998, 0.0026, 0.0013], ["Si", 0.1709, 0.3383, 0.9994], ["Si", 0.3332, 0.6709, 0.9984], ["Si", 0.3348, 0.1742, 0.9998], ["Si", 0.5038, 0.5067, 0.0], ["Si", 0.6648, 0.8356, 0.9988], ["Si", 0.5021, 0.004, 0.0006], ["Si", 0.6671, 0.3387, 0.0002], ["Si", 0.8321, 0.6712, 0.0007], ["Si", 0.8346, 0.1685, 0.9994], ["C", 0.1657, 0.6698, 0.0133], ["C", 0.334, 0.0043, 0.0131], ["C", 0.1675, 0.1704, 0.0144], ["C", 0.3354, 0.5052, 0.0137], ["C", 0.4994, 0.8364, 0.0139], ["C", 0.5012, 0.3379, 0.0143], ["C", 0.6668, 0.6715, 0.0145], ["C", 0.8322, 0.0018, 0.0141], ["C", 0.6685, 0.1708, 0.0139], ["C", 0.8327, 0.5031, 0.0145], ["C", 0.0019, 0.8365, 0.0145], ["C", 0.0014, 0.3349, 0.0139], ["Si", 0.1666, 0.6674, 0.0567], ["Si", 0.3332, 0.0005, 0.0567], ["Si", 0.1669, 0.1676, 0.0571], ["Si", 0.3337, 0.5012, 0.0567], ["Si", 0.4999, 0.8336, 0.0568], ["Si", 0.5001, 0.3341, 0.0571], ["Si", 0.6664, 0.6677, 0.0571], ["Si", 0.8328, 0.0002, 0.0569], ["Si", 0.6672, 0.1673, 0.057], ["Si", 0.8331, 0.5004, 0.0572], ["Si", 0.0006, 0.8337, 0.0572], ["Si", 0.0003, 0.3333, 0.0569], ["C", 0.1667, 0.5, 0.0712], ["C", 0.3333, 0.8333, 0.0712], ["C", 0.1667, 1.0, 0.0712], ["C", 0.3333, 0.3333, 0.0712], ["C", 0.5, 0.6667, 0.0712], ["C", 0.5, 0.1667, 0.0712], ["C", 0.6667, 0.5, 0.0712], ["C", 0.8333, 0.8333, 0.0712], ["C", 0.6667, 1.0, 0.0712], ["C", 0.8333, 0.3333, 0.0712], ["C", 0.0, 0.6667, 0.0712], ["C", 0.0, 0.1667, 0.0712], ["Si", 0.1667, 0.5, 0.1142], ["Si", 0.3333, 0.8333, 0.1142], ["Si", 0.1667, 1.0, 0.1142], ["Si", 0.3333, 0.3333, 0.1142], ["Si", 0.5, 0.6667, 0.1142], ["Si", 0.5, 0.1667, 0.1142], ["Si", 0.6667, 0.5, 0.1142], ["Si", 0.8333, 0.8333, 0.1142], ["Si", 0.6667, 1.0, 0.1142], ["Si", 0.8333, 0.3333, 0.1142], ["Si", 0.0, 0.6667, 0.1142], ["Si", 0.0, 0.1667, 0.1142], ["C", 0.1667, 0.6667, 0.1285], ["C", 0.3333, 0.0, 0.1285], ["C", 0.1667, 0.1667, 0.1285], ["C", 0.3333, 0.5, 0.1285], ["C", 0.5, 0.8333, 0.1285], ["C", 0.5, 0.3333, 0.1285], ["C", 0.6667, 0.6667, 0.1285], ["C", 0.8333, 0.0, 0.1285], ["C", 0.6667, 0.1667, 0.1285], ["C", 0.8333, 0.5, 0.1285], ["C", 0.0, 0.8333, 0.1285], ["C", 0.0, 0.3333, 0.1285], ["Si", 0.1667, 0.6667, 0.1713], ["Si", 0.3333, 0.0, 0.1713], ["Si", 0.1667, 0.1667, 0.1713], ["Si", 0.3333, 0.5, 0.1713], ["Si", 0.5, 0.8333, 0.1713], ["Si", 0.5, 0.3333, 0.1713], ["Si", 0.6667, 0.6667, 0.1713], ["Si", 0.8333, 0.0, 0.1713], ["Si", 0.6667, 0.1667, 0.1713], ["Si", 0.8333, 0.5, 0.1713], ["Si", 0.0, 0.8333, 0.1713], ["Si", 0.0, 0.3333, 0.1713], ["C", 1.0, 0.5, 0.1854], ["C", 0.1667, 0.8333, 0.1854], ["C", 0.0, 0.0, 0.1854], ["C", 0.1667, 0.3333, 0.1854], ["C", 0.3333, 0.6667, 0.1854], ["C", 0.3333, 0.1667, 0.1854], ["C", 0.5, 0.5, 0.1854], ["C", 0.6667, 0.8333, 0.1854], ["C", 0.5, 1.0, 0.1854], ["C", 0.6667, 0.3333, 0.1854], ["C", 0.8333, 0.6667, 0.1854], ["C", 0.8333, 0.1667, 0.1854], ["Si", 1.0, 0.5, 0.2284], ["Si", 0.1667, 0.8333, 0.2284], ["Si", 0.0, 0.0, 0.2284], ["Si", 0.1667, 0.3333, 0.2284], ["Si", 0.3333, 0.6667, 0.2284], ["Si", 0.3333, 0.1667, 0.2284], ["Si", 0.5, 0.5, 0.2284], ["Si", 0.6667, 0.8333, 0.2284], ["Si", 0.5, 1.0, 0.2284], ["Si", 0.6667, 0.3333, 0.2284], ["Si", 0.8333, 0.6667, 0.2284], ["Si", 0.8333, 0.1667, 0.2284], ["C", 0.1667, 0.6667, 0.2427], ["C", 0.3333, 0.0, 0.2427], ["C", 0.1667, 0.1667, 0.2427], ["C", 0.3333, 0.5, 0.2427], ["C", 0.5, 0.8333, 0.2427], ["C", 0.5, 0.3333, 0.2427], ["C", 0.6667, 0.6667, 0.2427], ["C", 0.8333, 0.0, 0.2427], ["C", 0.6667, 0.1667, 0.2427], ["C", 0.8333, 0.5, 0.2427], ["C", 0.0, 0.8333, 0.2427], ["C", 0.0, 0.3333, 0.2427], ["H", 0.1667, 0.6667, 0.267], ["H", 0.3333, 0.0, 0.267], ["H", 0.1667, 0.1667, 0.267], ["H", 0.3333, 0.5, 0.267], ["H", 0.5, 0.8333, 0.267], ["H", 0.5, 0.3333, 0.267], ["H", 0.6667, 0.6667, 0.267], ["H", 0.8333, 0.0, 0.267], ["H", 0.6667, 0.1667, 0.267], ["H", 0.8333, 0.5, 0.267], ["H", 0.0, 0.8333, 0.267], ["H", 0.0, 0.3333, 0.267], ["Hf", 0.7706, 0.5764, 0.8114], ["O", 0.8393, 0.6828, 0.6606], ["O", 0.8287, 0.2715, 0.9058], ["Y", 0.8152, 0.9156, 0.8126], ["O", 0.8073, 0.5654, 0.8969], ["O", 0.1735, 0.0407, 0.709], ["Y", 0.9702, 0.6599, 0.9342], ["Y", 0.2411, 0.2619, 0.6945], ["O", 0.0922, 0.5412, 0.9096], ["Hf", 0.6962, 0.9984, 0.6882], ["O", 0.6637, 0.3354, 0.9626], ["O", 0.6181, 0.3807, 0.7918], ["O", 0.5077, 0.5053, 0.9627], ["O", 0.4101, 0.7786, 0.8831], ["O", 0.3518, 0.4691, 0.7184], ["O", 0.6435, 0.1131, 0.7758], ["O", 0.7703, 0.177, 0.7137], ["O", 0.8745, 0.7651, 0.8415], ["O", 0.6517, 0.6178, 0.7234], ["O", 0.2239, 0.6963, 0.7742], ["Hf", 0.6682, 0.1869, 0.9378], ["O", 0.5141, 0.5029, 0.6598], ["O", 0.6888, 0.3327, 0.6579], ["O", 0.3321, 0.6836, 0.9619], ["O", 0.0272, 0.1773, 0.9089], ["Hf", 0.6628, 0.2272, 0.8108], ["Y", 0.9666, 0.3363, 0.6871], ["Y", 0.0745, 0.545, 0.81], ["O", 0.8275, 0.4269, 0.8278], ["Hf", 0.3559, 0.3782, 0.9351], ["O", 0.5998, 0.5632, 0.8411], ["Y", 0.1627, 0.0327, 0.931], ["O", 0.5087, 0.0136, 0.9624], ["O", 0.8288, 0.1521, 0.6563], ["Hf", 0.4811, 0.6285, 0.815], ["N", 0.7557, 0.943, 0.8806], ["Hf", 0.3799, 0.0952, 0.8761], ["N", 0.5676, 0.8391, 0.8218], ["Hf", 0.942, 0.1622, 0.8658], ["O", 0.5104, 0.1044, 0.8408], ["O", 0.0887, 0.5383, 0.7159], ["Hf", 0.1716, 0.092, 0.7977], ["O", 0.3336, 0.6737, 0.6605], ["Hf", 0.0181, 0.3443, 0.9358], ["N", 0.1591, 0.8473, 0.6623], ["Hf", 0.0733, 0.8391, 0.865], ["Y", 0.1966, 0.4728, 0.7508], ["O", 0.832, 0.6736, 0.9642], ["N", 0.8341, 0.1715, 0.9595], ["O", 0.4289, 0.6129, 0.7716], ["O", 0.0057, 0.023, 0.6565], ["Hf", 0.8109, 0.8067, 0.7462], ["Y", 0.3644, 0.8439, 0.9294], ["O", 0.5354, 0.0681, 0.9011], ["Y", 0.7232, 0.7004, 0.8804], ["O", 0.2698, 0.9906, 0.7791], ["O", 0.6648, 0.8403, 0.962], ["Hf", 0.1271, 0.8105, 0.7585], ["Y", 0.8765, 0.1574, 0.7542], ["O", 0.9874, 0.4907, 0.9634], ["O", 0.0169, 0.5278, 0.6582], ["O", 0.0191, 0.1004, 0.8321], ["O", 0.7707, 0.1455, 0.84], ["O", 0.9604, 0.7578, 0.7256], ["O", 0.0528, 0.38, 0.8598], ["O", 0.2872, 0.5673, 0.8318], ["Y", 0.5002, 0.6571, 0.693], ["O", 0.3492, 0.2247, 0.9035], ["N", 0.1807, 0.3443, 0.96], ["O", 0.2672, 0.8438, 0.7208], ["N", 0.2337, 0.9155, 0.898], ["O", 0.333, 0.1867, 0.9625], ["O", 0.9633, 0.6613, 0.7888], ["O", 0.3407, 0.1793, 0.6585], ["O", 0.7259, 0.9246, 0.766], ["Y", 0.8318, 0.9742, 0.9319], ["O", 0.215, 0.0215, 0.843], ["Hf", 0.5879, 0.9522, 0.8609], ["O", 0.0014, 0.3581, 0.7804], ["O", 0.5189, 0.0071, 0.6613], ["Y", 0.3836, 0.0617, 0.6948], ["O", 0.1531, 0.3409, 0.6589], ["O", 0.9988, 0.9988, 0.9641], ["O", 0.087, 0.6624, 0.8554], ["Hf", 0.2445, 0.5697, 0.8765], ["Y", 0.4928, 0.8693, 0.7663], ["O", 0.4841, 0.2937, 0.715], ["Y", 0.4869, 0.4243, 0.7548], ["O", 0.8361, 0.9305, 0.7087], ["Hf", 0.1862, 0.696, 0.6858], ["O", 0.0636, 0.266, 0.7224], ["O", 0.6563, 0.8311, 0.6581], ["O", 0.347, 0.4945, 0.9005], ["N", 0.9888, 0.9523, 0.7754], ["O", 0.2763, 0.2863, 0.7786], ["Hf", 0.0068, 0.8853, 0.6863], ["O", 0.5349, 0.8573, 0.716], ["Y", 0.8931, 0.4475, 0.8747], ["Y", 0.6727, 0.475, 0.6881], ["O", 0.1688, 0.8449, 0.9605], ["O", 0.9576, 0.8555, 0.9033], ["O", 0.6993, 0.682, 0.7859]]}, "structure_after_r2scan": {"lattice_angstrom": [[9.228, 5.328, 0.0], [-9.228, 5.328, 0.0], [0.0, 0.0, 44.098]], "sites_fractional": [["Si", 0.0013, 0.5045, 0.6208], ["Si", 0.1659, 0.8366, 0.6232], ["Si", 0.0014, 0.0039, 0.6203], ["Si", 0.1641, 0.3334, 0.6218], ["Si", 0.3342, 0.6669, 0.6217], ["Si", 0.3351, 0.1677, 0.6217], ["Si", 0.503, 0.4974, 0.6218], ["Si", 0.6653, 0.8297, 0.6207], ["Si", 0.5032, 0.9998, 0.6229], ["Si", 0.6715, 0.3303, 0.621], ["Si", 0.8348, 0.6688, 0.6226], ["Si", 0.8312, 0.1612, 0.6193], ["C", 0.1693, 0.67, 0.6077], ["C", 0.3356, 0.0002, 0.6086], ["C", 0.169, 0.1698, 0.607], ["C", 0.3348, 0.4999, 0.6085], ["C", 0.4997, 0.8327, 0.6076], ["C", 0.5031, 0.3325, 0.6075], ["C", 0.6673, 0.6649, 0.6075], ["C", 0.8322, 0.9963, 0.6061], ["C", 0.6661, 0.1633, 0.6065], ["C", 0.8347, 0.5025, 0.6074], ["C", 0.0003, 0.8347, 0.6076], ["C", 0.9982, 0.334, 0.6074], ["Si", 0.1674, 0.6677, 0.5646], ["Si", 0.3338, 0.9996, 0.5651], ["Si", 0.1672, 0.1673, 0.5644], ["Si", 0.3337, 0.4998, 0.5648], ["Si", 0.4995, 0.8333, 0.5646], ["Si", 0.5005, 0.3331, 0.5646], ["Si", 0.667, 0.6661, 0.5645], ["Si", 0.8328, 0.9987, 0.5639], ["Si", 0.6658, 0.1655, 0.5641], ["Si", 0.8335, 0.5007, 0.5645], ["Si", 0.9999, 0.8331, 0.5646], ["Si", 0.9995, 0.3334, 0.5644], ["C", 0.1667, 0.5, 0.5502], ["C", 0.3333, 0.8333, 0.5502], ["C", 0.1667, 1.0, 0.5502], ["C", 0.3333, 0.3333, 0.5502], ["C", 0.5, 0.6667, 0.5502], ["C", 0.5, 0.1667, 0.5502], ["C", 0.6667, 0.5, 0.5502], ["C", 0.8333, 0.8333, 0.5502], ["C", 0.6667, 1.0, 0.5502], ["C", 0.8333, 0.3333, 0.5502], ["C", 0.0, 0.6667, 0.5502], ["C", 0.0, 0.1667, 0.5502], ["Si", 0.1667, 0.5, 0.5073], ["Si", 0.3333, 0.8333, 0.5073], ["Si", 0.1667, 1.0, 0.5073], ["Si", 0.3333, 0.3333, 0.5073], ["Si", 0.5, 0.6667, 0.5073], ["Si", 0.5, 0.1667, 0.5073], ["Si", 0.6667, 0.5, 0.5073], ["Si", 0.8333, 0.8333, 0.5073], ["Si", 0.6667, 1.0, 0.5073], ["Si", 0.8333, 0.3333, 0.5073], ["Si", 0.0, 0.6667, 0.5073], ["Si", 0.0, 0.1667, 0.5073], ["C", 0.1667, 0.6667, 0.4929], ["C", 0.3333, 0.0, 0.4929], ["C", 0.1667, 0.1667, 0.4929], ["C", 0.3333, 0.5, 0.4929], ["C", 0.5, 0.8333, 0.4929], ["C", 0.5, 0.3333, 0.4929], ["C", 0.6667, 0.6667, 0.4929], ["C", 0.8333, 0.0, 0.4929], ["C", 0.6667, 0.1667, 0.4929], ["C", 0.8333, 0.5, 0.4929], ["C", 0.0, 0.8333, 0.4929], ["C", 0.0, 0.3333, 0.4929], ["Si", 0.1667, 0.6667, 0.4501], ["Si", 0.3333, 0.0, 0.4501], ["Si", 0.1667, 0.1667, 0.4501], ["Si", 0.3333, 0.5, 0.4501], ["Si", 0.5, 0.8333, 0.4501], ["Si", 0.5, 0.3333, 0.4501], ["Si", 0.6667, 0.6667, 0.4501], ["Si", 0.8333, 0.0, 0.4501], ["Si", 0.6667, 0.1667, 0.4501], ["Si", 0.8333, 0.5, 0.4501], ["Si", 0.0, 0.8333, 0.4501], ["Si", 0.0, 0.3333, 0.4501], ["C", 1.0, 0.5, 0.436], ["C", 0.1667, 0.8333, 0.436], ["C", 0.0, 0.0, 0.436], ["C", 0.1667, 0.3333, 0.436], ["C", 0.3333, 0.6667, 0.436], ["C", 0.3333, 0.1667, 0.436], ["C", 0.5, 0.5, 0.436], ["C", 0.6667, 0.8333, 0.436], ["C", 0.5, 1.0, 0.436], ["C", 0.6667, 0.3333, 0.436], ["C", 0.8333, 0.6667, 0.436], ["C", 0.8333, 0.1667, 0.436], ["Si", 1.0, 0.5, 0.3931], ["Si", 0.1667, 0.8333, 0.3931], ["Si", 0.0, 0.0, 0.3931], ["Si", 0.1667, 0.3333, 0.3931], ["Si", 0.3333, 0.6667, 0.3931], ["Si", 0.3333, 0.1667, 0.3931], ["Si", 0.5, 0.5, 0.3931], ["Si", 0.6667, 0.8333, 0.3931], ["Si", 0.5, 1.0, 0.3931], ["Si", 0.6667, 0.3333, 0.3931], ["Si", 0.8333, 0.6667, 0.3931], ["Si", 0.8333, 0.1667, 0.3931], ["C", 0.1667, 0.6667, 0.3788], ["C", 0.3333, 0.0, 0.3788], ["C", 0.1667, 0.1667, 0.3788], ["C", 0.3333, 0.5, 0.3788], ["C", 0.5, 0.8333, 0.3788], ["C", 0.5, 0.3333, 0.3788], ["C", 0.6667, 0.6667, 0.3788], ["C", 0.8333, 0.0, 0.3788], ["C", 0.6667, 0.1667, 0.3788], ["C", 0.8333, 0.5, 0.3788], ["C", 0.0, 0.8333, 0.3788], ["C", 0.0, 0.3333, 0.3788], ["H", 0.1667, 0.6667, 0.3545], ["H", 0.3333, 0.0, 0.3545], ["H", 0.1667, 0.1667, 0.3545], ["H", 0.3333, 0.5, 0.3545], ["H", 0.5, 0.8333, 0.3545], ["H", 0.5, 0.3333, 0.3545], ["H", 0.6667, 0.6667, 0.3545], ["H", 0.8333, 0.0, 0.3545], ["H", 0.6667, 0.1667, 0.3545], ["H", 0.8333, 0.5, 0.3545], ["H", 0.0, 0.8333, 0.3545], ["H", 0.0, 0.3333, 0.3545], ["Si", 0.9963, 0.4961, 0.0008], ["Si", 0.165, 0.8325, 0.9994], ["Si", 0.9983, 0.9985, 0.0013], ["Si", 0.1692, 0.3339, 0.9995], ["Si", 0.3312, 0.666, 0.9988], ["Si", 0.3325, 0.1692, 0.0002], ["Si", 0.5014, 0.5021, 0.9999], ["Si", 0.6626, 0.8317, 0.9988], ["Si", 0.4992, 0.9991, 0.0007], ["Si", 0.6652, 0.3342, 1.0], ["Si", 0.8307, 0.6674, 0.0005], ["Si", 0.8322, 0.1636, 0.9994], ["C", 0.164, 0.6655, 0.0136], ["C", 0.3321, 0.0003, 0.0133], ["C", 0.1657, 0.1664, 0.0145], ["C", 0.334, 0.5013, 0.0138], ["C", 0.4977, 0.8327, 0.014], ["C", 0.4998, 0.3342, 0.0141], ["C", 0.6652, 0.6678, 0.0142], ["C", 0.8308, 0.9979, 0.0141], ["C", 0.6662, 0.1668, 0.0139], ["C", 0.8313, 0.4995, 0.0143], ["C", 0.0001, 0.8329, 0.0145], ["C", 0.9997, 0.3312, 0.0139], ["Si", 0.1661, 0.6665, 0.0567], ["Si", 0.3327, 0.9997, 0.0568], ["Si", 0.1665, 0.1668, 0.0571], ["Si", 0.3334, 0.5003, 0.0567], ["Si", 0.4996, 0.8328, 0.0568], ["Si", 0.5, 0.3335, 0.057], ["Si", 0.6661, 0.6669, 0.0569], ["Si", 0.8325, 0.9994, 0.0569], ["Si", 0.6668, 0.1666, 0.057], ["Si", 0.8326, 0.4997, 0.0571], ["Si", 0.0002, 0.8329, 0.0571], ["Si", 1.0, 0.3325, 0.0569], ["C", 0.1667, 0.5, 0.0712], ["C", 0.3333, 0.8333, 0.0712], ["C", 0.1667, 1.0, 0.0712], ["C", 0.3333, 0.3333, 0.0712], ["C", 0.5, 0.6667, 0.0712], ["C", 0.5, 0.1667, 0.0712], ["C", 0.6667, 0.5, 0.0712], ["C", 0.8333, 0.8333, 0.0712], ["C", 0.6667, 1.0, 0.0712], ["C", 0.8333, 0.3333, 0.0712], ["C", 0.0, 0.6667, 0.0712], ["C", 0.0, 0.1667, 0.0712], ["Si", 0.1667, 0.5, 0.1142], ["Si", 0.3333, 0.8333, 0.1142], ["Si", 0.1667, 1.0, 0.1142], ["Si", 0.3333, 0.3333, 0.1142], ["Si", 0.5, 0.6667, 0.1142], ["Si", 0.5, 0.1667, 0.1142], ["Si", 0.6667, 0.5, 0.1142], ["Si", 0.8333, 0.8333, 0.1142], ["Si", 0.6667, 1.0, 0.1142], ["Si", 0.8333, 0.3333, 0.1142], ["Si", 0.0, 0.6667, 0.1142], ["Si", 0.0, 0.1667, 0.1142], ["C", 0.1667, 0.6667, 0.1285], ["C", 0.3333, 0.0, 0.1285], ["C", 0.1667, 0.1667, 0.1285], ["C", 0.3333, 0.5, 0.1285], ["C", 0.5, 0.8333, 0.1285], ["C", 0.5, 0.3333, 0.1285], ["C", 0.6667, 0.6667, 0.1285], ["C", 0.8333, 0.0, 0.1285], ["C", 0.6667, 0.1667, 0.1285], ["C", 0.8333, 0.5, 0.1285], ["C", 0.0, 0.8333, 0.1285], ["C", 0.0, 0.3333, 0.1285], ["Si", 0.1667, 0.6667, 0.1713], ["Si", 0.3333, 0.0, 0.1713], ["Si", 0.1667, 0.1667, 0.1713], ["Si", 0.3333, 0.5, 0.1713], ["Si", 0.5, 0.8333, 0.1713], ["Si", 0.5, 0.3333, 0.1713], ["Si", 0.6667, 0.6667, 0.1713], ["Si", 0.8333, 0.0, 0.1713], ["Si", 0.6667, 0.1667, 0.1713], ["Si", 0.8333, 0.5, 0.1713], ["Si", 0.0, 0.8333, 0.1713], ["Si", 0.0, 0.3333, 0.1713], ["C", 1.0, 0.5, 0.1854], ["C", 0.1667, 0.8333, 0.1854], ["C", 0.0, 0.0, 0.1854], ["C", 0.1667, 0.3333, 0.1854], ["C", 0.3333, 0.6667, 0.1854], ["C", 0.3333, 0.1667, 0.1854], ["C", 0.5, 0.5, 0.1854], ["C", 0.6667, 0.8333, 0.1854], ["C", 0.5, 1.0, 0.1854], ["C", 0.6667, 0.3333, 0.1854], ["C", 0.8333, 0.6667, 0.1854], ["C", 0.8333, 0.1667, 0.1854], ["Si", 1.0, 0.5, 0.2284], ["Si", 0.1667, 0.8333, 0.2284], ["Si", 0.0, 0.0, 0.2284], ["Si", 0.1667, 0.3333, 0.2284], ["Si", 0.3333, 0.6667, 0.2284], ["Si", 0.3333, 0.1667, 0.2284], ["Si", 0.5, 0.5, 0.2284], ["Si", 0.6667, 0.8333, 0.2284], ["Si", 0.5, 1.0, 0.2284], ["Si", 0.6667, 0.3333, 0.2284], ["Si", 0.8333, 0.6667, 0.2284], ["Si", 0.8333, 0.1667, 0.2284], ["C", 0.1667, 0.6667, 0.2427], ["C", 0.3333, 0.0, 0.2427], ["C", 0.1667, 0.1667, 0.2427], ["C", 0.3333, 0.5, 0.2427], ["C", 0.5, 0.8333, 0.2427], ["C", 0.5, 0.3333, 0.2427], ["C", 0.6667, 0.6667, 0.2427], ["C", 0.8333, 0.0, 0.2427], ["C", 0.6667, 0.1667, 0.2427], ["C", 0.8333, 0.5, 0.2427], ["C", 0.0, 0.8333, 0.2427], ["C", 0.0, 0.3333, 0.2427], ["H", 0.1667, 0.6667, 0.267], ["H", 0.3333, 0.0, 0.267], ["H", 0.1667, 0.1667, 0.267], ["H", 0.3333, 0.5, 0.267], ["H", 0.5, 0.8333, 0.267], ["H", 0.5, 0.3333, 0.267], ["H", 0.6667, 0.6667, 0.267], ["H", 0.8333, 0.0, 0.267], ["H", 0.6667, 0.1667, 0.267], ["H", 0.8333, 0.5, 0.267], ["H", 0.0, 0.8333, 0.267], ["H", 0.0, 0.3333, 0.267], ["Hf", 0.7635, 0.5565, 0.811], ["O", 0.8361, 0.6744, 0.6604], ["O", 0.8217, 0.2587, 0.9059], ["Y", 0.8103, 0.8973, 0.8129], ["O", 0.8059, 0.5537, 0.8974], ["O", 0.1665, 0.0264, 0.7095], ["Y", 0.9683, 0.6481, 0.9346], ["Y", 0.2318, 0.246, 0.694], ["O", 0.0865, 0.5246, 0.9089], ["Hf", 0.6879, 0.9872, 0.6876], ["O", 0.6629, 0.3278, 0.9622], ["O", 0.612, 0.3613, 0.7913], ["O", 0.5018, 0.4969, 0.9625], ["O", 0.4078, 0.7609, 0.883], ["O", 0.3452, 0.4529, 0.7181], ["O", 0.6343, 0.0923, 0.7753], ["O", 0.7628, 0.1661, 0.7132], ["O", 0.8695, 0.745, 0.8414], ["O", 0.6437, 0.6021, 0.7234], ["O", 0.2141, 0.6728, 0.7741], ["Hf", 0.6633, 0.1755, 0.9381], ["O", 0.5129, 0.4964, 0.6595], ["O", 0.6877, 0.3261, 0.6575], ["O", 0.3281, 0.6732, 0.9623], ["O", 0.0218, 0.1673, 0.9084], ["Hf", 0.6576, 0.2081, 0.8104], ["Y", 0.9612, 0.3255, 0.6868], ["Y", 0.0657, 0.5218, 0.8103], ["O", 0.8185, 0.4068, 0.8283], ["Hf", 0.3507, 0.3643, 0.9358], ["O", 0.5945, 0.5464, 0.8415], ["Y", 0.1612, 0.0175, 0.9318], ["O", 0.5034, 0.0053, 0.9626], ["O", 0.8241, 0.1423, 0.6562], ["Hf", 0.4752, 0.6076, 0.8148], ["N", 0.7519, 0.9272, 0.8798], ["Hf", 0.376, 0.0784, 0.8765], ["N", 0.5589, 0.8176, 0.8215], ["Hf", 0.9382, 0.1462, 0.8648], ["O", 0.5096, 0.09, 0.8411], ["O", 0.0872, 0.5252, 0.7155], ["Hf", 0.1667, 0.0674, 0.7977], ["O", 0.3316, 0.6669, 0.6604], ["Hf", 0.0134, 0.3317, 0.936], ["N", 0.1583, 0.8399, 0.6626], ["Hf", 0.0696, 0.8232, 0.8652], ["Y", 0.1886, 0.4546, 0.7505], ["O", 0.8326, 0.6705, 0.9639], ["N", 0.8304, 0.1632, 0.9595], ["O", 0.421, 0.5923, 0.7715], ["O", 0.004, 0.0154, 0.6571], ["Hf", 0.8036, 0.7884, 0.7461], ["Y", 0.365, 0.8309, 0.9296], ["O", 0.5315, 0.0499, 0.9013], ["Y", 0.7189, 0.6846, 0.8806], ["O", 0.2651, 0.9647, 0.78], ["O", 0.6604, 0.836, 0.9618], ["Hf", 0.1172, 0.7891, 0.7586], ["Y", 0.8651, 0.1396, 0.7531], ["O", 0.9866, 0.483, 0.9634], ["O", 0.0131, 0.5194, 0.6582], ["O", 0.0159, 0.0792, 0.832], ["O", 0.7673, 0.1209, 0.8378], ["O", 0.9527, 0.7401, 0.7249], ["O", 0.0438, 0.3638, 0.8584], ["O", 0.2813, 0.545, 0.8317], ["Y", 0.4939, 0.6436, 0.6931], ["O", 0.3449, 0.2067, 0.9039], ["N", 0.177, 0.3349, 0.9602], ["O", 0.2603, 0.8283, 0.721], ["N", 0.2303, 0.898, 0.898], ["O", 0.3292, 0.1787, 0.9628], ["O", 0.9526, 0.6345, 0.7881], ["O", 0.3369, 0.1704, 0.6586], ["O", 0.723, 0.9079, 0.7666], ["Y", 0.8305, 0.9618, 0.9317], ["O", 0.2126, 0.0022, 0.843], ["Hf", 0.5824, 0.9348, 0.8603], ["O", 0.991, 0.337, 0.7799], ["O", 0.5158, 0.9991, 0.661], ["Y", 0.3751, 0.0465, 0.6946], ["O", 0.1505, 0.3342, 0.6589], ["O", 0.9975, 0.9935, 0.9641], ["O", 0.0841, 0.6473, 0.855], ["Hf", 0.2399, 0.5539, 0.8761], ["Y", 0.4837, 0.8497, 0.7666], ["O", 0.4791, 0.2793, 0.7146], ["Y", 0.4794, 0.4052, 0.7545], ["O", 0.8293, 0.9169, 0.7094], ["Hf", 0.1814, 0.684, 0.6854], ["O", 0.0543, 0.2494, 0.7219], ["O", 0.6531, 0.8223, 0.658], ["O", 0.3382, 0.474, 0.8999], ["N", 0.9837, 0.9208, 0.7762], ["O", 0.2695, 0.2608, 0.7778], ["Hf", 0.9999, 0.8725, 0.6863], ["O", 0.5295, 0.8449, 0.716], ["Y", 0.8892, 0.4341, 0.875], ["Y", 0.6671, 0.4629, 0.688], ["O", 0.1663, 0.8359, 0.9609], ["O", 0.9557, 0.8434, 0.9034], ["O", 0.6897, 0.6604, 0.7857]]}, "definitions": "The barrier for holes is the channel's valence edge less the insulator's, and that for electrons is the insulator's conduction edge less the channel's. By our own rule, the glass's valence edge passes over one filled level for every 20 anions, which in oxides usually puts it 0.2 to 0.7 eV under the highest, and with nitrogen can put it further. Its conduction edge passes over up to as many empty levels that are spread over fewer than ten atoms.", "run_times": ["r²SCAN and HSE06 on the channel's crystal (8 atoms): 8 s on 16 vCPUs (Intel Xeon).", "melt, quench and vibrations of the glass with PET-MAD, 6 runs (96 atoms): 2,187 to 2,296 s each on 4 vCPUs (AMD EPYC).", "r²SCAN relaxation of the glass in the DFT code, 6 runs (96 atoms): 299 to 790 s each on 16 vCPUs (AMD EPYC).", "levels of the glass in the DFT code, once with HSE06 and twice with dielectric-dependent PBE0, 6 runs (96 atoms): 404 to 632 s each on 16 vCPUs (AMD EPYC, Intel Xeon).", "melt and quench of the insulator on the channel with PET-MAD, 10 runs (270 atoms): 1,047 to 4,029 s each on 16 vCPUs (AMD EPYC).", "r²SCAN relaxation of the stack in the DFT code, 10 runs (366 atoms): 228 to 447 s each on 16 vCPUs (AMD EPYC, Intel Xeon)."]}